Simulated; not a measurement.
{"material": "amorphous Ge₀.₉La₀.₁O₁.₄₂N₀.₃₅ on Si₃Ge", "family": "amorphous insulators on silicon, germanium and other cubic channels", "design": {"channel": "Si3Ge", "host": "Ge", "guest": "La", "share": 0.1, "nitrogen": 0.2}, "what": "one periodic stack of amorphous Ge₀.₉La₀.₁O₁.₄₂N₀.₃₅ and Si₃Ge(001), with two interfaces", "formula": "La5Ge66N19O79Si64", "method": "A stack is periodic, with two abrupt interfaces on Si₃Ge(001), and has no native oxide, interlayer, hydrogen or fixed charge. The insulator has just enough extra anions to take the electrons of the faces' cut bonds. The channel is an unstrained, ordered cell of eight atoms, and not a random alloy. The insulator was melted and quenched between the faces by the learned potential PET-MAD, with every mass set to 25 u, under restraints that keep the channel whole, its back bonds free of anions, the anions apart and the film unpolarised. Then r²SCAN relaxed it for up to about eight steps at one k-point, with the channel's inner planes held, and lined up the two sides by the potentials at their atoms. The insulator's edges are medians over 6 cells of the glass alone, which PET-MAD quenched and r²SCAN relaxed. They are from PBE0 with 1/ε∞ of exact exchange, in one snapshot of PET-MAD's zero-point and 300 K vibrations. The channel's edges are HSE06's at r²SCAN's lattice, with the valence edge raised as spin–orbit coupling raises r²SCAN's. The code is our DFT code, but for the channel's lattice and spin–orbit shift and the glass's ε∞, which are VASP's.", "check_against_measurements": {"summary": "This method failed its check, against internal photoemission from one group on 12 channels and photoemission from seven groups on silicon. Between channels, a change in the insulator's conduction edge over the channel's valence edge was 0.68 eV off (root mean square), where 0.5 was allowed and predicting no change gives 0.70. A change of insulator was 0.69 eV off for electrons, against 0.64, and 0.87 for holes, against 0.92. Without silica, both were about twice as far off as predicting no change. Against internal photoemission, the conduction edges of insulators other than silica lay 0.5 eV too low on silicon, on average, and 0.5 eV too high on germanium. Barriers for holes were 0.7 eV too high on average, and Al₂O₃'s and HfO₂'s on silicon 0.9 to 2.3 eV too high. Nine of the alloy channels weren't compared, SiGe among them. The channel's gap, which the barrier for electrons subtracts, is unchecked, as are the density, the permittivity and the bonds.", "properties": {}}, "caveats": ["The potential feels no long-range field, and it sets where the ions near the interface end up, and so the interface's dipole. Melting eight pairs again in r²SCAN moved their mean barriers by up to 0.7 eV, and the standard errors leave that out.", "A stack has a gap if r²SCAN gives it over 0.3 eV at its one k-point. The others are averaged in, and the mean is unsound if they are the majority.", "By our own rule, a cell is partly crystallised if its cations' strongest Bragg peak is over half a perfect crystal's. Glassy ones have 0.15 to 0.4 of it, and some lie between.", "The hybrid's gaps of these glasses can miss those of real films by about 2 eV either way. Silica's is 9.9 eV against a measured 8.9 (Afanas'ev and Stesmans, 2000)."], "this_stack": {"electron_barrier_ev": null, "hole_barrier_ev": null, "r2scan_gap_at_one_k_point_ev": 0.108}, "mean_of_all_stacks": {"electron_barrier_ev": null, "hole_barrier_ev": null, "percent_with_a_gap": 10.0}, "partly_crystallised": false, "strongest_bragg_peak_of_the_cations": 0.197, "mean_atom_of_the_channel_faces": {"bonds_to_insulator_anions": 2.125, "bonds_to_insulator_cations": 0.0, "bonds_along_the_face": 0.0, "share_with_under_four_bonds": 0.0}, "largest_force_left_ev_angstrom": 0.087, "quench_ps": 15.0, "structure_from_learned_potential": {"lattice_angstrom": [[10.99, 0.0, 0.0], [0.0, 10.99, 0.0], [0.0, 0.0, 32.83]], "sites_fractional": [["Si", 0.028, 0.0173, 0.4176], ["Si", 0.2323, 0.2309, 0.4217], ["Si", 0.9477, 0.4845, 0.4181], ["Si", 0.2632, 0.7736, 0.4223], ["Si", 0.466, 0.972, 0.4279], ["Si", 0.7697, 0.2583, 0.4116], ["Si", 0.5166, 0.5117, 0.4333], ["Si", 0.7757, 0.7625, 0.4158], ["Ge", 0.1233, 0.3846, 0.3827], ["Si", 0.3758, 0.121, 0.3801], ["Ge", 0.1285, 0.8712, 0.375], ["Si", 0.3877, 0.633, 0.3835], ["Ge", 0.6059, 0.3671, 0.3801], ["Si", 0.8856, 0.1219, 0.374], ["Ge", 0.6229, 0.8828, 0.3814], ["Si", 0.859, 0.6185, 0.3703], ["Si", 0.0065, 0.2556, 0.3353], ["Ge", 0.253, 0.0019, 0.3345], ["Si", 0.9975, 0.7456, 0.3343], ["Ge", 0.2569, 0.5065, 0.3389], ["Si", 0.4931, 0.2422, 0.3355], ["Ge", 0.75, 0.0007, 0.3351], ["Si", 0.504, 0.7519, 0.337], ["Ge", 0.734, 0.4881, 0.3331], ["Si", 0.1236, 0.1264, 0.2929], ["Si", 0.3764, 0.3736, 0.2929], ["Si", 0.1236, 0.6264, 0.2929], ["Si", 0.3764, 0.8736, 0.2929], ["Si", 0.6236, 0.1264, 0.2929], ["Si", 0.8764, 0.3736, 0.2929], ["Si", 0.6236, 0.6264, 0.2929], ["Si", 0.8764, 0.8736, 0.2929], ["Si", 0.9986, 0.0014, 0.252], ["Si", 0.2514, 0.2486, 0.252], ["Si", 0.9986, 0.5014, 0.252], ["Si", 0.2514, 0.7486, 0.252], ["Si", 0.4986, 0.0014, 0.252], ["Si", 0.7514, 0.2486, 0.252], ["Si", 0.4986, 0.5014, 0.252], ["Si", 0.7514, 0.7486, 0.252], ["Ge", 0.1236, 0.3736, 0.2101], ["Si", 0.3764, 0.1264, 0.2101], ["Ge", 0.1236, 0.8736, 0.2101], ["Si", 0.3764, 0.6264, 0.2101], ["Ge", 0.6236, 0.3736, 0.2101], ["Si", 0.8764, 0.1264, 0.2101], ["Ge", 0.6236, 0.8736, 0.2101], ["Si", 0.8764, 0.6264, 0.2101], ["Si", 0.9986, 0.2486, 0.1674], ["Ge", 0.2514, 0.0014, 0.1674], ["Si", 0.9986, 0.7486, 0.1674], ["Ge", 0.2514, 0.5014, 0.1674], ["Si", 0.4986, 0.2486, 0.1674], ["Ge", 0.7514, 0.0014, 0.1674], ["Si", 0.4986, 0.7486, 0.1674], ["Ge", 0.7514, 0.5014, 0.1674], ["Si", 0.1236, 0.1264, 0.1255], ["Si", 0.3764, 0.3736, 0.1255], ["Si", 0.1236, 0.6264, 0.1255], ["Si", 0.3764, 0.8736, 0.1255], ["Si", 0.6236, 0.1264, 0.1255], ["Si", 0.8764, 0.3736, 0.1255], ["Si", 0.6236, 0.6264, 0.1255], ["Si", 0.8764, 0.8736, 0.1255], ["Si", 0.996, 0.0015, 0.0846], ["Si", 0.2562, 0.2462, 0.0855], ["Si", 0.0005, 0.5034, 0.0837], ["Si", 0.2582, 0.7424, 0.0815], ["Si", 0.5055, 0.9954, 0.0856], ["Si", 0.7527, 0.2522, 0.0849], ["Si", 0.5008, 0.5034, 0.0827], ["Si", 0.7518, 0.7532, 0.0835], ["Ge", 0.1287, 0.3724, 0.0445], ["Si", 0.3991, 0.1349, 0.046], ["Ge", 0.1202, 0.868, 0.0451], ["Si", 0.3915, 0.625, 0.0342], ["Ge", 0.6324, 0.3798, 0.0425], ["Si", 0.8752, 0.1317, 0.0429], ["Ge", 0.6081, 0.8575, 0.04], ["Si", 0.8915, 0.6425, 0.0425], ["Si", 0.0288, 0.231, 0.0025], ["Ge", 0.2442, 0.0185, 0.0127], ["Si", 0.0304, 0.7392, 0.9938], ["Ge", 0.285, 0.4547, 0.9996], ["Si", 0.52, 0.255, 0.9971], ["Ge", 0.7217, 0.0202, 0.0035], ["Si", 0.5135, 0.678, 0.9729], ["Ge", 0.75, 0.5329, 0.0024], ["Ge", 0.5445, 0.7646, 0.7236], ["O", 0.7175, 0.1781, 0.4481], ["O", 0.4203, 0.5149, 0.4708], ["O", 0.036, 0.4084, 0.7981], ["O", 0.0256, 0.1216, 0.7553], ["O", 0.5993, 0.0259, 0.5807], ["O", 0.5376, 0.4873, 0.6804], ["Ge", 0.4179, 0.8542, 0.9033], ["O", 0.4843, 0.5929, 0.8062], ["Ge", 0.2838, 0.1818, 0.652], ["O", 0.1475, 0.7023, 0.5876], ["O", 0.1365, 0.9469, 0.6158], ["O", 0.5341, 0.3993, 0.5356], ["O", 0.996, 0.126, 0.5195], ["Ge", 0.6668, 0.1821, 0.9292], ["Ge", 0.2952, 0.6892, 0.6881], ["Ge", 0.5561, 0.044, 0.8483], ["N", 0.3574, 0.6406, 0.6397], ["O", 0.4867, 0.8078, 0.951], ["N", 0.7655, 0.5624, 0.536], ["Ge", 0.7672, 0.5885, 0.4835], ["N", 0.611, 0.1286, 0.9786], ["O", 0.7721, 0.55, 0.8105], ["O", 0.2721, 0.2612, 0.4669], ["N", 0.5892, 0.747, 0.6693], ["O", 0.3964, 0.1102, 0.5507], ["La", 0.1503, 0.6414, 0.9119], ["O", 0.5769, 0.1542, 0.8859], ["Ge", 0.1961, 0.433, 0.6818], ["O", 0.2484, 0.8387, 0.686], ["N", 0.5518, 0.9049, 0.754], ["O", 0.006, 0.2819, 0.9564], ["Ge", 0.2673, 0.3601, 0.9042], ["O", 0.0146, 0.7266, 0.7576], ["Ge", 0.8608, 0.2192, 0.6451], ["O", 0.6618, 0.6771, 0.7472], ["O", 0.6616, 0.8211, 0.5685], ["O", 0.4186, 0.3732, 0.887], ["Ge", 0.1625, 0.0651, 0.777], ["Ge", 0.4531, 0.5279, 0.5255], ["O", 0.2902, 0.999, 0.7537], ["N", 0.8295, 0.1278, 0.6007], ["O", 0.2705, 0.9685, 0.962], ["O", 0.2939, 0.4549, 0.773], ["O", 0.1249, 0.1281, 0.4233], ["N", 0.4002, 0.6835, 0.7309], ["O", 0.5304, 0.6688, 0.5277], ["N", 0.0417, 0.0413, 0.9161], ["O", 0.7397, 0.2337, 0.5258], ["Ge", 0.7497, 0.9609, 0.5886], ["Ge", 0.8054, 0.4146, 0.9097], ["O", 0.2406, 0.4601, 0.9469], ["O", 0.315, 0.5285, 0.5545], ["O", 0.8233, 0.4813, 0.9572], ["Ge", 0.6768, 0.6633, 0.5674], ["O", 0.1336, 0.6391, 0.9843], ["O", 0.7345, 0.8026, 0.8151], ["O", 0.1148, 0.3539, 0.7198], ["O", 0.1333, 0.9431, 0.5364], ["N", 0.9295, 0.5668, 0.4628], ["Ge", 0.9695, 0.1914, 0.9126], ["O", 0.2351, 0.6973, 0.8031], ["Ge", 0.601, 0.207, 0.4869], ["O", 0.3162, 0.7396, 0.8933], ["O", 0.4118, 0.0938, 0.6411], ["O", 0.6566, 0.5133, 0.4505], ["Ge", 0.9241, 0.0489, 0.7221], ["O", 0.8367, 0.9265, 0.8827], ["Ge", 0.0022, 0.7178, 0.464], ["Ge", 0.8657, 0.6234, 0.8501], ["Ge", 0.0981, 0.3374, 0.6043], ["Ge", 0.7141, 0.835, 0.8678], ["Ge", 0.145, 0.9452, 0.6685], ["O", 0.6854, 0.0455, 0.8147], ["N", 0.1596, 0.4715, 0.6283], ["O", 0.0053, 0.7058, 0.8415], ["Ge", 0.0953, 0.7751, 0.8005], ["O", 0.7578, 0.3382, 0.6493], ["O", 0.7617, 0.689, 0.8841], ["N", 0.8092, 0.2456, 0.9102], ["N", 0.3643, 0.8675, 0.4441], ["O", 0.0594, 0.3317, 0.5546], ["O", 0.0044, 0.9688, 0.4627], ["Ge", 0.9241, 0.8093, 0.7233], ["N", 0.0057, 0.9281, 0.6955], ["O", 0.7868, 0.9027, 0.6372], ["O", 0.6476, 0.4144, 0.7683], ["O", 0.5885, 0.3241, 0.9488], ["N", 0.8281, 0.9769, 0.5384], ["O", 0.8538, 0.707, 0.6911], ["N", 0.9856, 0.788, 0.9475], ["Ge", 0.7512, 0.7528, 0.6524], ["Ge", 0.9794, 0.9448, 0.5158], ["Ge", 0.9237, 0.9248, 0.9288], ["O", 0.4384, 0.0725, 0.8146], ["O", 0.2213, 0.2249, 0.6045], ["O", 0.1587, 0.7087, 0.4518], ["Ge", 0.4459, 0.0386, 0.7614], ["O", 0.1869, 0.0951, 0.6818], ["O", 0.5341, 0.0263, 0.4678], ["Ge", 0.2138, 0.0507, 0.9199], ["O", 0.3466, 0.8477, 0.569], ["O", 0.4797, 0.5681, 0.9404], ["N", 0.9186, 0.4848, 0.8752], ["O", 0.3204, 0.3221, 0.6766], ["Ge", 0.6257, 0.5695, 0.7829], ["O", 0.01, 0.2776, 0.6442], ["O", 0.5452, 0.2674, 0.6114], ["O", 0.5693, 0.5694, 0.5979], ["O", 0.4952, 0.1571, 0.7323], ["O", 0.6642, 0.4545, 0.8858], ["O", 0.3933, 0.3316, 0.9872], ["O", 0.0196, 0.2442, 0.8652], ["O", 0.2381, 0.2081, 0.9166], ["N", 0.5588, 0.8933, 0.8737], ["Ge", 0.5189, 0.6067, 0.6472], ["La", 0.2026, 0.1837, 0.5282], ["Ge", 0.7007, 0.9224, 0.7799], ["N", 0.1855, 0.4527, 0.8692], ["Ge", 0.7752, 0.3705, 0.8003], ["O", 0.1297, 0.126, 0.9982], ["Ge", 0.3443, 0.6067, 0.7774], ["O", 0.8378, 0.1528, 0.6944], ["O", 0.1917, 0.5782, 0.7047], ["O", 0.3312, 0.9877, 0.8888], ["Ge", 0.1663, 0.356, 0.7707], ["La", 0.4938, 0.8904, 0.5262], ["O", 0.1084, 0.9345, 0.8064], ["O", 0.921, 0.7972, 0.4234], ["Ge", 0.4854, 0.1325, 0.5935], ["Ge", 0.2533, 0.5868, 0.6], ["O", 0.7249, 0.7341, 0.4617], ["Ge", 0.8571, 0.1412, 0.5457], ["La", 0.698, 0.383, 0.5783], ["Ge", 0.0457, 0.3961, 0.8521], ["O", 0.2125, 0.2141, 0.7918], ["O", 0.8661, 0.3631, 0.4266], ["O", 0.6557, 0.6558, 0.9837], ["O", 0.7792, 0.6533, 0.6127], ["Ge", 0.5316, 0.4393, 0.9151], ["N", 0.8305, 0.931, 0.7469], ["O", 0.8072, 0.0057, 0.9562], ["Ge", 0.1938, 0.8529, 0.5767], ["La", 0.5717, 0.2914, 0.6859], ["O", 0.9712, 0.7799, 0.511]]}, "structure_after_r2scan": {"lattice_angstrom": [[10.99, 0.0, 0.0], [0.0, 10.99, 0.0], [0.0, 0.0, 32.83]], "sites_fractional": [["Si", 0.023, 0.0206, 0.4178], ["Si", 0.2301, 0.2306, 0.4216], ["Si", 0.9428, 0.4835, 0.4198], ["Si", 0.2591, 0.7743, 0.4232], ["Si", 0.4638, 0.9742, 0.4281], ["Si", 0.7698, 0.255, 0.4122], ["Si", 0.5133, 0.5095, 0.4332], ["Si", 0.7743, 0.7606, 0.4164], ["Ge", 0.1208, 0.3859, 0.3829], ["Si", 0.3741, 0.1216, 0.3798], ["Ge", 0.1228, 0.872, 0.3751], ["Si", 0.3852, 0.6321, 0.3835], ["Ge", 0.6058, 0.3653, 0.38], ["Si", 0.8846, 0.1226, 0.373], ["Ge", 0.6227, 0.8828, 0.3818], ["Si", 0.8577, 0.6164, 0.3705], ["Si", 0.0064, 0.2559, 0.3354], ["Ge", 0.2517, 0.0007, 0.3349], ["Si", 0.9953, 0.7441, 0.3343], ["Ge", 0.2561, 0.5063, 0.3387], ["Si", 0.4923, 0.2418, 0.3353], ["Ge", 0.7491, 0.0002, 0.3349], ["Si", 0.5026, 0.7511, 0.3375], ["Ge", 0.7335, 0.487, 0.3334], ["Si", 0.1236, 0.1264, 0.2929], ["Si", 0.3764, 0.3736, 0.2929], ["Si", 0.1236, 0.6264, 0.2929], ["Si", 0.3764, 0.8736, 0.2929], ["Si", 0.6236, 0.1264, 0.2929], ["Si", 0.8764, 0.3736, 0.2929], ["Si", 0.6236, 0.6264, 0.2929], ["Si", 0.8764, 0.8736, 0.2929], ["Si", 0.9986, 0.0014, 0.252], ["Si", 0.2514, 0.2486, 0.252], ["Si", 0.9986, 0.5014, 0.252], ["Si", 0.2514, 0.7486, 0.252], ["Si", 0.4986, 0.0014, 0.252], ["Si", 0.7514, 0.2486, 0.252], ["Si", 0.4986, 0.5014, 0.252], ["Si", 0.7514, 0.7486, 0.252], ["Ge", 0.1236, 0.3736, 0.2101], ["Si", 0.3764, 0.1264, 0.2101], ["Ge", 0.1236, 0.8736, 0.2101], ["Si", 0.3764, 0.6264, 0.2101], ["Ge", 0.6236, 0.3736, 0.2101], ["Si", 0.8764, 0.1264, 0.2101], ["Ge", 0.6236, 0.8736, 0.2101], ["Si", 0.8764, 0.6264, 0.2101], ["Si", 0.9986, 0.2486, 0.1674], ["Ge", 0.2514, 0.0014, 0.1674], ["Si", 0.9986, 0.7486, 0.1674], ["Ge", 0.2514, 0.5014, 0.1674], ["Si", 0.4986, 0.2486, 0.1674], ["Ge", 0.7514, 0.0014, 0.1674], ["Si", 0.4986, 0.7486, 0.1674], ["Ge", 0.7514, 0.5014, 0.1674], ["Si", 0.1236, 0.1264, 0.1255], ["Si", 0.3764, 0.3736, 0.1255], ["Si", 0.1236, 0.6264, 0.1255], ["Si", 0.3764, 0.8736, 0.1255], ["Si", 0.6236, 0.1264, 0.1255], ["Si", 0.8764, 0.3736, 0.1255], ["Si", 0.6236, 0.6264, 0.1255], ["Si", 0.8764, 0.8736, 0.1255], ["Si", 0.9956, 0.0005, 0.0847], ["Si", 0.2541, 0.2472, 0.0854], ["Si", 0.0003, 0.5025, 0.0841], ["Si", 0.2549, 0.7444, 0.0821], ["Si", 0.4996, 0.9974, 0.0853], ["Si", 0.7508, 0.2528, 0.0848], ["Si", 0.4997, 0.5037, 0.0829], ["Si", 0.7559, 0.7452, 0.0842], ["Ge", 0.1249, 0.3725, 0.0441], ["Si", 0.3936, 0.135, 0.045], ["Ge", 0.1176, 0.868, 0.0443], ["Si", 0.3854, 0.6261, 0.036], ["Ge", 0.6289, 0.3785, 0.0421], ["Si", 0.874, 0.131, 0.0435], ["Ge", 0.6239, 0.8675, 0.044], ["Si", 0.8913, 0.6373, 0.0417], ["Si", 0.0257, 0.229, 0.0026], ["Ge", 0.241, 0.0177, 0.0123], ["Si", 0.0257, 0.7376, 0.9946], ["Ge", 0.2792, 0.4582, 0.0], ["Si", 0.5135, 0.2555, 0.9976], ["Ge", 0.7213, 0.0247, 0.003], ["Si", 0.5049, 0.6761, 0.975], ["Ge", 0.7435, 0.5329, 0.0026], ["Ge", 0.5223, 0.7656, 0.7231], ["O", 0.7176, 0.171, 0.4477], ["O", 0.4129, 0.5172, 0.4693], ["O", 0.0202, 0.4039, 0.798], ["O", 0.0045, 0.1188, 0.7557], ["O", 0.5787, 0.0268, 0.5804], ["O", 0.5141, 0.4901, 0.6802], ["Ge", 0.4064, 0.849, 0.9047], ["O", 0.4639, 0.5888, 0.8041], ["Ge", 0.2586, 0.1788, 0.6504], ["O", 0.1268, 0.7033, 0.5863], ["O", 0.1114, 0.9443, 0.6151], ["O", 0.5107, 0.3984, 0.5359], ["O", 0.9785, 0.1275, 0.5191], ["Ge", 0.6551, 0.1772, 0.9293], ["Ge", 0.2734, 0.6877, 0.687], ["Ge", 0.5396, 0.0398, 0.8489], ["N", 0.3362, 0.6406, 0.6387], ["O", 0.4772, 0.8055, 0.9529], ["N", 0.7479, 0.5609, 0.5366], ["Ge", 0.7607, 0.5876, 0.4843], ["N", 0.6052, 0.1266, 0.9796], ["O", 0.7518, 0.5447, 0.8086], ["O", 0.2695, 0.2633, 0.4667], ["N", 0.5669, 0.748, 0.6691], ["O", 0.3758, 0.1105, 0.5494], ["La", 0.1374, 0.6372, 0.9121], ["O", 0.5627, 0.1496, 0.8867], ["Ge", 0.1739, 0.4308, 0.6801], ["O", 0.223, 0.8359, 0.6859], ["N", 0.5321, 0.9037, 0.7545], ["O", 0.9974, 0.2788, 0.9566], ["Ge", 0.2531, 0.3567, 0.9048], ["O", 0.9918, 0.7215, 0.7561], ["Ge", 0.839, 0.2217, 0.6451], ["O", 0.641, 0.6787, 0.7469], ["O", 0.6435, 0.8228, 0.5681], ["O", 0.4041, 0.3733, 0.8877], ["Ge", 0.1422, 0.0611, 0.7758], ["Ge", 0.4358, 0.5296, 0.5246], ["O", 0.2719, 0.9948, 0.7539], ["N", 0.8079, 0.1312, 0.6004], ["O", 0.2631, 0.9651, 0.9615], ["O", 0.2757, 0.45, 0.7721], ["O", 0.1244, 0.1264, 0.4241], ["N", 0.3776, 0.6846, 0.7301], ["O", 0.5136, 0.6701, 0.5274], ["N", 0.0308, 0.0379, 0.9165], ["O", 0.7203, 0.232, 0.5251], ["Ge", 0.7302, 0.963, 0.5883], ["Ge", 0.7907, 0.411, 0.909], ["O", 0.2317, 0.4583, 0.9474], ["O", 0.2949, 0.5332, 0.5524], ["O", 0.8086, 0.485, 0.9555], ["Ge", 0.659, 0.6641, 0.5669], ["O", 0.1305, 0.6391, 0.9846], ["O", 0.7176, 0.8004, 0.8149], ["O", 0.0928, 0.3527, 0.7188], ["O", 0.118, 0.9458, 0.5355], ["N", 0.9248, 0.5659, 0.4643], ["Ge", 0.9565, 0.1871, 0.9133], ["O", 0.2131, 0.6904, 0.8024], ["Ge", 0.5918, 0.2071, 0.4827], ["O", 0.3092, 0.7304, 0.8954], ["O", 0.3854, 0.0887, 0.6396], ["O", 0.6523, 0.5101, 0.4509], ["Ge", 0.903, 0.0481, 0.7218], ["O", 0.8267, 0.9184, 0.8826], ["Ge", 0.9983, 0.7163, 0.4652], ["Ge", 0.8469, 0.6169, 0.8484], ["Ge", 0.0751, 0.3394, 0.6026], ["Ge", 0.7007, 0.8312, 0.8678], ["Ge", 0.1212, 0.9428, 0.6676], ["O", 0.6686, 0.0419, 0.8153], ["N", 0.1424, 0.4706, 0.6266], ["O", 0.9849, 0.7008, 0.8397], ["Ge", 0.0742, 0.7698, 0.7987], ["O", 0.733, 0.338, 0.6498], ["O", 0.745, 0.683, 0.883], ["N", 0.7971, 0.2425, 0.9113], ["N", 0.3598, 0.8716, 0.4433], ["O", 0.0367, 0.3343, 0.5529], ["O", 0.9902, 0.9742, 0.4623], ["Ge", 0.9017, 0.8076, 0.7226], ["N", 0.9846, 0.9269, 0.6959], ["O", 0.7618, 0.9076, 0.6379], ["O", 0.6282, 0.4118, 0.7652], ["O", 0.5748, 0.3186, 0.9492], ["N", 0.8131, 0.9774, 0.539], ["O", 0.8301, 0.7071, 0.6903], ["N", 0.9765, 0.7835, 0.9481], ["Ge", 0.7282, 0.7562, 0.6519], ["Ge", 0.9634, 0.9477, 0.5153], ["Ge", 0.9156, 0.9187, 0.9283], ["O", 0.4214, 0.0701, 0.8155], ["O", 0.1949, 0.2226, 0.6034], ["O", 0.156, 0.7111, 0.4536], ["Ge", 0.4269, 0.0376, 0.762], ["O", 0.1632, 0.0927, 0.6811], ["O", 0.5301, 0.0291, 0.4684], ["Ge", 0.2027, 0.0469, 0.9198], ["O", 0.3285, 0.8489, 0.5703], ["O", 0.4767, 0.5638, 0.9434], ["N", 0.9003, 0.4786, 0.8731], ["O", 0.297, 0.3177, 0.6757], ["Ge", 0.6046, 0.5661, 0.7806], ["O", 0.986, 0.2861, 0.6434], ["O", 0.5191, 0.2664, 0.6117], ["O", 0.5505, 0.5703, 0.5975], ["O", 0.4767, 0.1565, 0.7333], ["O", 0.6482, 0.4472, 0.8858], ["O", 0.3866, 0.3349, 0.989], ["O", 0.0064, 0.2387, 0.8656], ["O", 0.23, 0.204, 0.9179], ["N", 0.5457, 0.8899, 0.8748], ["Ge", 0.4974, 0.6083, 0.6463], ["La", 0.1858, 0.1876, 0.5266], ["Ge", 0.6815, 0.92, 0.78], ["N", 0.1677, 0.4477, 0.8707], ["Ge", 0.7578, 0.3675, 0.7958], ["O", 0.1266, 0.1247, 0.9974], ["Ge", 0.3231, 0.6029, 0.7757], ["O", 0.82, 0.1554, 0.6946], ["O", 0.1727, 0.5746, 0.7041], ["O", 0.3168, 0.9791, 0.8882], ["Ge", 0.1472, 0.3518, 0.7692], ["La", 0.4751, 0.8919, 0.5269], ["O", 0.0879, 0.9289, 0.8047], ["O", 0.9182, 0.7954, 0.4245], ["Ge", 0.4624, 0.1309, 0.593], ["Ge", 0.233, 0.5879, 0.5985], ["O", 0.7181, 0.7316, 0.4613], ["Ge", 0.8396, 0.1422, 0.5453], ["La", 0.6737, 0.3799, 0.578], ["Ge", 0.0303, 0.3906, 0.8518], ["O", 0.1942, 0.21, 0.7904], ["O", 0.8631, 0.3612, 0.4277], ["O", 0.6467, 0.6609, 0.9882], ["O", 0.7593, 0.657, 0.6124], ["Ge", 0.518, 0.4352, 0.9162], ["N", 0.8091, 0.9296, 0.7462], ["O", 0.7997, 0.0033, 0.9553], ["Ge", 0.1747, 0.8538, 0.5759], ["La", 0.5453, 0.2934, 0.6857], ["O", 0.9587, 0.7827, 0.5108]]}, "definitions": "The barrier for holes is the channel's valence edge less the insulator's, and that for electrons is the insulator's conduction edge less the channel's. By our own rule, the glass's valence edge passes over one filled level for every 20 anions, which in oxides usually puts it 0.2 to 0.7 eV under the highest, and with nitrogen can put it further. Its conduction edge passes over up to as many empty levels that are spread over fewer than ten atoms.", "notes_on_the_results": {"why_null": "Most of this design's stacks have no gap, so charge can cross their interfaces and pin the line-up. The mean barriers are left null, as are those of each stack with no gap."}, "run_times": ["r²SCAN and HSE06 on the channel's crystal in our DFT code (8 atoms): 120 s on 16 vCPUs (Intel Xeon).", "melt, quench and vibrations of the glass with PET-MAD, 6 runs (111 atoms): 2,369 to 2,764 s each on 4 vCPUs (AMD EPYC).", "r²SCAN relaxation of the glass in our DFT code, 6 runs (111 atoms): 261 to 869 s each on 16 vCPUs (AMD EPYC, Intel Xeon).", "levels of the glass in our DFT code, once with HSE06 and twice with dielectric-dependent PBE0, 6 runs (111 atoms): 520 to 758 s each on 16 vCPUs (AMD EPYC, Intel Xeon).", "melt and quench of the insulator on the channel with PET-MAD, 10 runs (233 atoms): 593 to 1,568 s each on 16 vCPUs (AMD EPYC, Intel Xeon).", "r²SCAN relaxation of the stack in our DFT code, 10 runs (233 atoms): 239 to 787 s each on 16 vCPUs (AMD EPYC, Intel Xeon)."]}